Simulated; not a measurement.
{"formula": "V2OF5", "space_group": "P1", "property": "relaxed structure and formation energy", "method": {"name": "r²SCAN+U (U = 1 eV on V)", "program": "dft", "known_error": "On oxides and halides with a U in our tests, it missed measured formation enthalpies by 0.03 eV per atom and volumes by 1% on average. Its competing phases and elements may have used any of our builds. Put on one zero, their energies agreed within 0.13 meV per atom in nine of ten, but about one magnetic run in fifty ended in another state."}, "notes": ["DFT took every step of the relaxation. No distortion of lower symmetry was looked for, except any that an order of spins or orbitals brings, so the crystal may be unstable against one.", "The hull is built from a list of measured and predicted phases of these elements, in the same method. Most of those were relaxed by a learned potential and then loosely by DFT, which in a few left the potential's cell as it was.", "The energies of the metals with a U, and of O₂, F₂ and Cl₂, each have a shift that is fitted to measured formation enthalpies.", "In our tests on fluorides of Cr and Co, the method favoured the metal's higher valence by about 0.2 eV per metal atom, which bears on the energy above the hull.", "A label such as V1 counts that element's sites, in the structure's order.", "The formation energy is relative to V's fitted energy, O₂'s fitted energy and F₂'s fitted energy.", "In our tests on five chlorides and bromides, the gap in r²SCAN with a U was up to 1.5 eV too narrow. We have tested no fluoride, whose gap may be several eV too narrow.", "r²SCAN+U can choose the wrong magnetic order, or give one to a crystal that really has none."], "caution": "Some of these results are doubtful; see the notes after them.", "values": {"formation_energy_eV_per_atom": -3.04, "energy_above_hull_meV_per_atom": 0, "band_gap_eV": 1.2, "gap_is_direct": false, "least_direct_gap_eV": 1.22, "density_g_per_cm3": 3.52, "volume_Å3_per_atom": 12.56, "magnetic_order": "ferromagnetic", "kind_of_order_is_decided_in_this_method": false, "net_moment_μB_per_formula_unit": 3.0, "dimensions_of_bonding": 3, "is_polar": true, "nearest_neighbours_Å": {"V–O": 1.64, "V–F": 1.89}, "neighbours": {"V1, V5, V6 and V7": "1 O at 1.64 Å and 5 F at 1.91 to 2.05 Å [VOF₅ octahedron, uneven bonds, angles 82 to 99°]", "V2, V3, V4 and V8": "5 F at 1.89 to 2.00 Å and 1 O at 1.93 Å [VF₅O octahedron, angles 87 to 95°]", "O1, O2, O3 and O4": "2 V (1 at 1.64 and 1 at 1.93 Å) (153 to 156° apart)", "F1, F2, F3, F4, F5, F6, F7, F8, F9, F10, F11, F12, F13, F14, F15, F16, F17, F18, F19 and F20": "2 V at 1.89 to 2.05 Å (143 to 156° apart)"}, "shortest_distances_of_other_pairs_Å": {"V–V": 3.48}, "lowest_mixture_of_other_formulas": [{"formula": "V4OF11", "space_group": "C2", "share_of_atoms": 0.5, "formation_energy_eV_per_atom": -3.117, "structure_is_from": "the Materials Project"}, {"formula": "V4O3F9", "space_group": "P1", "share_of_atoms": 0.5, "formation_energy_eV_per_atom": -2.96, "structure_is_from": "the Materials Project"}], "energy_above_that_mixture_meV_per_atom": -2}, "structure": {"cell": {"a": 5.129, "b": 5.314, "c": 17.016, "alpha": 83.18, "beta": 81.44, "gamma": 61.36}, "sites": [["V", "1a", 0, 0, 0], ["V", "1a", 0.0961, 0.1155, 0.6254], ["V", "1a", 0.2469, 0.2189, 0.2487], ["V", "1a", 0.3525, 0.3464, 0.8773], ["V", "1a", 0.4588, 0.4937, 0.4916], ["V", "1a", 0.6115, 0.6313, 0.1297], ["V", "1a", 0.7535, 0.7042, 0.7445], ["V", "1a", 0.8666, 0.8468, 0.3757], ["O", "1a", 0.1825, 0.1751, 0.9618], ["O", "1a", 0.2485, 0.637, 0.4182], ["O", "1a", 0.5202, 0.8977, 0.186], ["O", "1a", 0.9835, 0.4401, 0.688], ["F", "1a", 0.0162, 0.0199, 0.2873], ["F", "1a", 0.0119, 0.3822, 0.1602], ["F", "1a", 0.1996, 0.7703, 0.5669], ["F", "1a", 0.2222, 0.8016, 0.0899], ["F", "1a", 0.2612, 0.6586, 0.9405], ["F", "1a", 0.2806, 0.2484, 0.5354], ["F", "1a", 0.4546, 0.0416, 0.811], ["F", "1a", 0.4583, 0.0719, 0.3399], ["F", "1a", 0.4578, 0.4307, 0.214], ["F", "1a", 0.4799, 0.9127, 0.6642], ["F", "1a", 0.5017, 0.5367, 0.7878], ["F", "1a", 0.699, 0.292, 0.0677], ["F", "1a", 0.7, 0.6903, 0.4641], ["F", "1a", 0.7228, 0.3098, 0.5817], ["F", "1a", 0.7374, 0.141, 0.9148], ["F", "1a", 0.7738, 0.7695, 0.0371], ["F", "1a", 0.7802, 0.1656, 0.4364], ["F", "1a", 0.9361, 0.5495, 0.3112], ["F", "1a", 0.9359, 0.9551, 0.714], ["F", "1a", 0.9634, 0.565, 0.8391]], "relaxed_in": "r²SCAN+U (U = 1 eV on V)", "before_relaxation": {"source": "a calculated one from the Materials Project", "space_group": "P1", "cell": {"a": 5.099, "b": 5.301, "c": 16.901, "alpha": 83.35, "beta": 81.39, "gamma": 61.47}, "sites": [["V", "1a", 0, 0, 0], ["V", "1a", 0.0956, 0.12, 0.626], ["V", "1a", 0.2549, 0.2173, 0.2477], ["V", "1a", 0.352, 0.345, 0.8782], ["V", "1a", 0.4595, 0.4952, 0.4922], ["V", "1a", 0.6151, 0.6314, 0.129], ["V", "1a", 0.7522, 0.7062, 0.7449], ["V", "1a", 0.8731, 0.8459, 0.3753], ["O", "1a", 0.1875, 0.1808, 0.9604], ["O", "1a", 0.2416, 0.6437, 0.4171], ["O", "1a", 0.521, 0.9065, 0.1865], ["O", "1a", 0.9874, 0.4336, 0.6867], ["F", "1a", 0.0179, 0.0219, 0.286], ["F", "1a", 0.019, 0.3849, 0.1591], ["F", "1a", 0.1927, 0.7752, 0.5675], ["F", "1a", 0.2186, 0.807, 0.0913], ["F", "1a", 0.2701, 0.6597, 0.9394], ["F", "1a", 0.2752, 0.2498, 0.5338], ["F", "1a", 0.4488, 0.0427, 0.8103], ["F", "1a", 0.4601, 0.0725, 0.3406], ["F", "1a", 0.4607, 0.4359, 0.216], ["F", "1a", 0.4838, 0.9097, 0.662], ["F", "1a", 0.4994, 0.5332, 0.7872], ["F", "1a", 0.6942, 0.2968, 0.0675], ["F", "1a", 0.6995, 0.6951, 0.4641], ["F", "1a", 0.7179, 0.3106, 0.5826], ["F", "1a", 0.7429, 0.1423, 0.9121], ["F", "1a", 0.7729, 0.7729, 0.0348], ["F", "1a", 0.7825, 0.1698, 0.4351], ["F", "1a", 0.9373, 0.5498, 0.3101], ["F", "1a", 0.939, 0.9546, 0.7147], ["F", "1a", 0.9615, 0.5667, 0.8403]]}}, "notes_on_the_results": {"notes": ["The lowest orders that were compared lie within 1 meV per magnetic atom of each other, so in this method the crystal would order only below about 10 K, if at all, unless other pairs of spins couple more strongly.", "Through its 1 O and 5 F, each V shares corners with 6 V (V–O/F–V 143 to 156°).", "Another structure of this formula, one from the Materials Project in space group P3_2, is level with the crystal, and has nearly the same volume.", "The magnetic order is undecided, since the lowest states are too close to rank with confidence.", "Occupations of the d shells' natural orbitals, out of 1 for each spin, with U = 1 eV on V: V1, majority 0.98, 0.37, 0.36, 0.30, 0.19 and minority 0.28, 0.18 × 2, 0.17, 0.07; V2, majority 0.95, 0.94, 0.22, 0.20, 0.13 and minority 0.19, 0.18, 0.09, 0.08, 0.07; V3, majority 0.95, 0.94, 0.22, 0.20, 0.14 and minority 0.19, 0.18, 0.09, 0.07 × 2; V4, majority 0.94 × 2, 0.22, 0.20, 0.14 and minority 0.19, 0.18, 0.09, 0.08, 0.07. Other sites are left out.", "The electrons with a U may settle in several states, and this is the lowest that a search found in this cell.", "The band gap is indirect, from the zone-boundary point k = (0, 0.5, 0) to the zone-boundary point k = (0.5, 0.5, 0). Both edges of the gap belong to the majority spin. The least direct gap within one spin lies at the zone-boundary point k = (0.5, 0.5, 0). Here k is in the reciprocal axes of the conventional cell."]}, "run_times": {"relaxation_and_ground_state": ["The learned potential PET-OMat, first guess at the structure, which DFT may not use (32 atoms): 13 s on 4 vCPUs (AMD EPYC).", "r²SCAN+U single point, 132 runs: from 10 s (32 atoms, 30 k-points, light settings) to 5.1 min (64 atoms, 25 k-points, spin-polarised, light settings) on 16 vCPUs, summing to 2.8 h.", "r²SCAN+U search for the lowest filling of the orbitals, 4 runs (32 atoms, 9 k-points, spin-polarised, light settings): 1.8 to 10 min each on 4 vCPUs, summing to 18 min.", "r²SCAN+U relaxation, 11 runs (spin-polarised): from 28 s (32 atoms, 16 k-points, 7 steps) to 5.2 min (32 atoms, 30 k-points, 7 steps) on 16 vCPUs, summing to 24 min.", "r²SCAN+U single point with band energies, 2 runs (32 atoms, 112 k-points, spin-polarised): 95 s (bands at 70 k-points) and 2.4 min (bands at 29 k-points) on 16 vCPUs.", "Together these used 54 vCPU-hours."]}}